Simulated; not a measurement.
{"formula": "CaAgRhF6", "space_group": "P4_2nm", "property": "refractive index and optical absorption", "method": {"name": "r²SCAN by independent particles, moved to HSE06's gap, without excitons, local fields, phonons or spin–orbit coupling", "program": "dft", "known_error": "In our tests on 54 crystals with direct gaps over 1.2 eV, it missed the refractive index measured below the gap by 3% on average, while Abbe numbers were about a quarter too high, and absorption near the edge was often only half the measured."}, "notes": ["If this gap lies between the filled and the empty d levels of Rh, excitations within that shell can absorb light far below it.", "The onsets share the error of HSE06's gap. In our tests on 13 compounds of Ru, Rh or Os without moments, to which it gave under 2.3 eV, HSE06's gap was always wider than the measured one, by 0.35 eV on average.", "The remaining notes are on the crystal's structure and ground state.", "r²SCAN puts Cu's and Ag's filled d levels too high, so such a compound's gap is typically 1 to 2 eV too narrow, and can close."], "values": {"refractive_index_at_long_wavelengths": 1.65, "electronic_permittivity": 2.71, "refractive_index_at_589_nm": 1.68, "birefringence_at_long_wavelengths": 0.01, "birefringence_at_589_nm": 0.005, "abbe_number": 23, "onset_of_direct_absorption_at_1_per_μm_eV": 3.89, "onset_above_band_gap_eV": 0.04, "onset_of_direct_absorption_at_10_per_μm_eV": 4.05, "direct_absorption_at_589_nm_per_μm": 0, "efficiency_of_an_ideal_solar_cell_0.5_μm_thick_by_direct_absorption_percent": 0.1}, "structure": {"cell": {"a": 5.111, "c": 10.268}, "sites": [["Ag", "2a", 0, 0, 0], ["Ca", "2a", 0, 0, 0.3274], ["Rh", "2a", 0, 0, 0.664], ["F", "4c", 0.1767, 0.1767, 0.5151], ["F", "4c", 0.1895, 0.1895, 0.805], ["F", "4c", 0.2251, 0.2251, 0.1721]], "relaxed_in": "r²SCAN", "starting_structure": "a calculated one from the Alexandria database"}, "ground_state": {"method": "r²SCAN", "program": "dft", "energy_above_hull_meV_per_atom": 38, "magnetic_order": "none"}, "notes_on_the_results": {"notes": ["Every transition is moved up by 1.68 eV, which makes the least direct gap 3.85 eV, as in HSE06. That is also its band gap.", "The transition across r²SCAN's least direct gap, at A, is weak: its Kane energy 2|p|²/m is 0.05 eV, as a mean over polarisations (0.00 across c and 0.15 along c). No transition at that point up to 3.0 eV higher has a mean Kane energy of 1 eV.", "The polarisations' onsets lie close together: their spread, from where one reaches 1 per μm to where all do, is 0.08 eV.", "Up to 11 eV, the mean ε₂, smoothed, has peaks of 2.4 at 4.2 eV, 1.1 at 4.9 eV, 2.9 at 8.3 eV and 5.4 at 9.0 eV."]}, "run_times": {"this_property": ["HSE06 single point with band energies (18 atoms, 75 k-points, bands at 7 k-points): 65 s on 16 vCPUs (AMD EPYC).", "r²SCAN single point with independent-particle optics, 2 runs (18 atoms, 64 k-points): 26 s (1 k-point for the optics, 47 empty bands) and 6.3 min (77 empty bands) on 4 vCPUs (AMD EPYC).", "Together these used 44 vCPU-minutes."]}}